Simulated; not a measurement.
{"formula": "Ba5O(PO4)3", "space_group": "P6_3/m", "property": "orbital make-up of the electronic states", "method": {"name": "r²SCAN, with Löwdin's projections of the states", "program": "our DFT code", "known_error": "In our tests on 61 crystals, our DFT code and VASP agreed within 0.05 eV on a centre and 1 point on a share nine times in ten, but another choice of orbitals often changes a share by 10 to 60% of itself, and typically moves a centre by 0.1 eV, or by 0.3 for an early metal's d and 0.7 for a metal's p."}, "notes": ["Our DFT code projects the states on free atoms' orbitals, made orthogonal by Löwdin's method, and our own script averages over energy, so counts and shares are approximate.", "A shell's centre is the mean energy of the middle 80% of its filled states, over all its element's atoms, and its marks are the means around their 10% and 90% points. Its count includes its share of the bonds, so a formally empty shell has one too.", "What a shell has below the lowest energy that is counted, as in the 2s bands of N, O and F, is left out, so its count can be short.", "Energies are from the valence-band top, and states are counted down to −12 eV, or −17 for Ba 5p. A shell may have gaps between its marks, so its centre is a mean and needn't be a level. Weight in a distant band can pull a mark far out, and the centre too.", "The shares of the highest filled and the lowest empty state are means over any states that are degenerate with them. Those within 0.3 eV can differ, since a flatter band nearby can outweigh that state.", "The rest of the states lies in shells that aren't named, such as most elements' outer s, or in no orbital, as between the atoms. Most metals' empty p shells aren't projected on, so their neighbours' counts and shares take in part of that weight.", "The empty d shell of Ba is projected on for the shares, and not for the counts.", "The d shell of Ba is wide enough to take in part of the neighbours' states, so its weight in the filled states can be too high.", "These states are calculated without spin–orbit coupling, which would split Ba 5p.", "The remaining notes are on the crystal's structure and ground state.", "Where the moments lie on non-metals, the gap in r²SCAN can be far narrower than a hybrid functional's.", "r²SCAN can choose the wrong magnetic order, or give one to a crystal that really has none."], "structure": {"cell": {"a": 10.25, "c": 7.747}, "sites": [["Ba", "4f", "1/3", "2/3", 0.0007], ["Ba", "6h", 0.02, 0.2662, 0.25], ["P", "6h", 0.4032, 0.367, 0.25], ["O", "2a", 0, 0, 0.25], ["O", "6h", 0.1356, 0.6564, 0.25], ["O", "6h", 0.5445, 0.1223, 0.25], ["O", "12i", 0.0832, 0.349, 0.5877]], "relaxed_in": "r²SCAN", "starting_structure": "a calculated one from the Alexandria database"}, "values": {"filled_shells": {"Ba 5p": {"electrons_per_atom": 5.9, "centre_eV": -10.05, "lower_mark_eV": -10.3, "upper_mark_eV": -8.6}, "P 3p": {"electrons_per_atom": 1.1, "centre_eV": -4.34, "lower_mark_eV": -4.9, "upper_mark_eV": -3.0}, "O 2p": {"electrons_per_atom": 5.2, "centre_eV": -2.01, "lower_mark_eV": -5.1, "upper_mark_eV": -0.2}}, "shares_within_0.3_eV_of_the_valence_band_top_percent": {"O 2p": 95, "Ba 5d": 3, "the rest": 2}, "shares_within_0.3_eV_of_the_conduction_band_bottom_percent": {"O 2p": 86, "Ba 5d": 11, "the rest": 3}, "shares_of_the_highest_filled_state_percent": {"O 2p": 96, "Ba 5d": 2, "the rest": 2}, "shares_of_the_lowest_empty_state_percent": {"O 2p": 84, "Ba 5d": 12, "the rest": 3}}, "ground_state": {"method": "r²SCAN", "program": "our DFT code", "energy_above_hull_meV_per_atom": 47, "magnetic_order": "antiferromagnetic"}, "notes_on_the_results": {"notes": ["The highest energy at which Ba 5p holds most of the states is −9.54 eV, and the next band begins 2.65 eV above that.", "The remaining notes are on the crystal's structure and ground state.", "In rougher runs, whose k-points may differ, another magnetic order lies only 2.7 meV per magnetic atom above the one that is given, and has a gap in r²SCAN that is about 0.3 eV narrower."]}, "run_times": {"this_property": ["Our DFT code, r²SCAN single point with density of states, 2 runs (42 atoms, 36 k-points, 7×7×7 k-mesh for the density of states, spin-polarised): 4.3 to 4.4 min each on 16 vCPUs (AMD EPYC).", "Of these, the runs added for the analysis of the shells (methods run: r²SCAN) used 70 vCPU-minutes.", "Of these, the runs added for the analysis of the band edges (methods run: r²SCAN) used 69 vCPU-minutes.", "A calculation may also rest on runs that weren't added for it."]}}